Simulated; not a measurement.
{"what": "the As 3d and O 1s XPS lines at a defect", "defect": "a dangling bond on As, backed by two Ga and one As", "place": "0.8 Å into the GaAs from interface 1, the upper As-terminated (001) face of GaAs under Al₂O₃", "stack": "Al₂O₃ on As-terminated GaAs(001)", "series": ["XPS lines: the dangling bonds of one stack, in a stack of Al₂O₃ on As-terminated GaAs(001)"], "model": "The clean cell has 242 atoms and is 11.3 × 11.3 Å in the plane. It repeats 19 Å of GaAs and 12 Å of amorphous Al₂O₃, with no vacuum. The cell is a periodic stack of 19 Å of GaAs(001), at its own r²SCAN lattice in the plane, and 12 Å of amorphous Al₂O₃, of about 3.1 g/cm³. The channel's two faces have 12 As–Al and 4 As–H bonds, and 4 As–As between their own atoms. The film has just enough oxygen to close every shell. The learned potentials NEP89 and PET-MAD melted the film and cooled it over about 110 ps, with restraints that kept the faces' chosen bonds, the layers and a small dipole, and kept it from crystallising. It was chosen from several such quenches for a clean gap and a weak field in the channel, in r²SCAN. r²SCAN made and undid 24 defects in it, to let it settle, and relaxed its atoms and its period. A real interface has many local structures, and this is only one model. Its faces' As was allowed to bond to the film's metal but not to O, which sets a large dipole. Eight As atoms there are threefold. In HSE06 the film's bands, and probably its defects' levels with them, lie 1.0 eV lower against the channel than on a cation-terminated (001) face, and the barrier for electrons is 0.4 eV in place of 1.4. Measured barriers are nearer the latter.", "method": "XPS binding energies by ΔSCF in VASP 6.6.1, with plane waves to 420 eV and PAW potentials, in the screened hybrid HSE06, the meta-GGA r²SCAN and the GGA PBEsol, each self-consistent. A binding energy is the total energy with one core electron taken from one atom, less the ground state's, with the atoms held. The valence electrons relax about the hole. The hole is spherical and has no spin, and the other core electrons are frozen, so there are no multiplets, spin–orbit splittings, satellites or widths. The structures were relaxed beforehand in our DFT code's HSE06. The runs have the one k-point (¼, ¼, ¼). The electron leaves the cell, and the hole's periodic images are removed by this study's own solution of Komsa and Pasquarello's model, with the layers' calculated optical permittivities. That leaves a lone hole at its nearest interface, with the thick layer on each side going on for ever, and with any layer of under 8.5 Å between them as it is. No layer has free carriers. The defect has the lowest form that a search found near its site, from starts that were built by rule or proposed by learned potentials. It's named as it was built, and its bonds show what it became. Only a few of the added and near atoms have a hole. Most near ones were picked for a bond to an added atom or for the largest change of their potential in our DFT code, so they aren't typical. Each charge has the spin that a search for lower electronic states found in our DFT code, and keeps it with the hole. Of the charges that stayed at the defect, those given are up to three that HSE06 has lowest as the Fermi level crosses the gap of GaAs, with the one at its top, and the neutral one of a bare O vacancy. None under −4 was tried, and those over +4 only for some impurities and added protons. The defect's own images are removed by that model too, with static permittivities, and its cell is lined up with the clean stack at the far atoms. The PAW files are Al_GW, As_GW, Ga_d, H and O. VASP's warning from BRMIX comes once, as a charged cell's run starts from neutral atoms' densities, and is harmless there. Where mixing didn't settle, a run went on by direct minimisation, and any error from FEXCP is that first try's.", "known_errors": "Against measurements, this study's HSE06 values (r²SCAN's at metals) were off on average by 0.32 eV (28.4%) in 55 shifts of atoms at interfaces or defects (with the right sign in 50 of the 51 of 0.3 eV or more), 0.33 eV (12.1%) in 16 shifts between layers (with the right sign in 16 of the 16 of 0.3 eV or more) and 0.42 eV (42% of a typical shift of 1 eV) in 38 lines counted from another element's or from a metal's Fermi level. Our marks are 25% with nine right signs in ten for each of the first two groups, and 0.5 eV for the third. By those, the first misses. Without GeO₂'s values, whose miss led us to change Ge's PAW file, the first group was 0.29 eV (26.6%) off, and the first misses. 49 more measured values have no calculated one. A measured peak's assignment to a bonding is itself often inferred, and some were measured on another shell, as Ga's and Ge's 3d. Of the shifts in the first two groups, As's 2 were 0.53 eV (54%) off; O's 12 were 0.50 eV (32.1%) off. As a test of the frozen core, HSE06's shifts between gas molecules were set against all-electron ΔSCF in PySCF: As 3d was, in one shift, 0.16 eV (4%) too large; O 1s was, on average over 15 shifts, 0.02 eV (1%) off. In r²SCAN, a cell of twice the area moved six shifts in three clean stacks by up to 0.04 eV (4% of a shift of 1 eV), and a 4 × 4 mesh of k-points by up to 0.01. A shift between two layers includes this model's interface dipole. Its error can only be judged from the band offsets, which have the functional's own error too. In our DFT code's HSE06 its barrier for holes from GaAs into amorphous Al₂O₃, as a mean over its interfaces, is 1.01 eV (36%) over the median of 3 laboratories' measurements, which span 0.7 eV. Over this study's defects the size checks average 0.02, 0.03 and 0.07 eV at charges 0, ±1 and ±2 (about 9, 3 and 6% of the initial-state changes), though far-reaching forms have none. At ±3 and ±4, where few have one, the correction for the defect's images averages 0.4 eV (25%). No higher charge has one, so those are the least sure. ", "notes": ["No value is given where the far atoms' levels don't move as a lone hole would move them, so that its images can't be removed. That is so in PBEsol for O203 in the clean stack."], "conventions": "A shift is positive where the binding energy is higher, and counts from a layer's mean line in the clean stack: As 3d from that of the GaAs and O 1s from that of the amorphous Al₂O₃. A mean line is that of the layer's regular inner atoms, with their mean initial state and the mean screening of up to three of them. A shift's initial-state part is that of the core's Kohn–Sham level in the ground state, and its final-state part is the rest, which comes from how the hole is screened. Each binding energy is calculated as a difference from the same line in a gas, and put on an absolute scale by the measured O 1s at 539.9 eV in H₂O (as given in Huang, J. Chem. Theory Comput., 20, 7990, 2024). A shift uses no measured value. The valence edge of GaAs is its bulk's, at the layer's middle in the clean stack, in each functional's own bands, and a crystal's includes spin–orbit coupling. Its distance from this cell's last filled level is our DFT code's, with r²SCAN's for PBEsol. A measurement from the Fermi level is higher by that level's height over the edge. An IAO charge is an atom's charge in our DFT code's intrinsic atomic orbitals, in HSE06, without the hole. Atoms keep their numbers in the clean stack. A depth counts from the plane that divides two layers, which an interface's own atoms can lie on either side of. Interface 1 is the upper As-terminated (001) face of GaAs under Al₂O₃. Interface 2 is the lower As-terminated (001) face of GaAs under Al₂O₃. Added atoms follow the last. A change is an atom's binding energy with the defect, less its own in the clean stack. Places in Å count from the defect's centre, with z across the layers. A size check is what a cell of twice the area, relaxed again, would add to a line's initial-state part, going by the potential at that atom in our DFT code's HSE06. The values don't include it.", "mean_lines_of_the_clean_stack": [{"line": "As 3d", "layer": "GaAs", "inner_atoms": 40, "of_which_a_hole_counts_in_the_mean": 1, "shift_eV": "the zero", "As 3d binding energy from the valence edge of GaAs, less that of gaseous AsH₃ from the vacuum, eV": {"HSE06": -8.4, "r²SCAN": -8.28, "PBEsol": -7.96}, "standard_deviation_of_their_initial_state_shifts_in_PBEsol_eV": 0.05, "slope_of_the_layer's_initial_state_shifts_along_z_in_PBEsol_eV_per_nm": -0.04, "part of the line that is screening by the other layers, in the continuum model, eV": 0.02}, {"line": "O 1s", "layer": "amorphous Al₂O₃", "inner_atoms": 43, "of_which_a_hole_counts_in_the_mean": 3, "shift_eV": "the zero", "O 1s binding energy from the valence edge of GaAs, eV": {"HSE06": 532.16, "r²SCAN": 532.41, "PBEsol": 532.48}, "standard_deviation_of_their_initial_state_shifts_in_PBEsol_eV": 0.49, "slope_of_the_layer's_initial_state_shifts_along_z_in_PBEsol_eV_per_nm": -0.08, "part of the line that is screening by the other layers, in the continuum model, eV": -0.16}], "the_same_atoms_in_the_clean_stack": [{"atom": "As99", "place": "1.3 Å into the GaAs from interface 1", "bonds_angstrom": {"H105": 1.512, "As98": 2.495, "Ga91": 2.531, "Ga92": 2.539}, "iao_charge": 0.14, "As 3d shift, eV": {"HSE06": 0.99, "r²SCAN": 0.99, "PBEsol": 0.83}, "parts_of_PBEsol's_shift_eV": {"initial_state": 0.68, "final_state": 0.15}}, {"atom": "O238", "place": "2.0 Å into the amorphous Al₂O₃ from interface 1", "bonds_angstrom": {"Al119": 1.772, "Al210": 1.807, "Al206": 1.907}, "bond_angles_degrees": [108, 118, 120], "iao_charge": -0.87, "O 1s shift, eV": {"HSE06": 0.83, "r²SCAN": 0.78, "PBEsol": 0.74}, "parts_of_PBEsol's_shift_eV": {"initial_state": 1.03, "final_state": -0.29}}], "with_the_defect": [{"charge": "−1", "net_spin_moment_mu_B": 0, "Fermi levels at which our DFT code's HSE06 has it lowest of the charges that stayed at the defect, in eV over the valence edge of GaAs where that layer comes nearest, in a gap of 1.25 eV": [0.0, 1.25], "place": "0.7 Å into the GaAs from interface 1", "broken_bonds_angstrom": {"Al180–O194": 2.71, "O215–Al223": 2.67}, "atoms_with_a_hole": [{"atom": "As99", "which": "0.0 Å from the defect's centre", "place": "0.7 Å into the GaAs from interface 1", "bonds_angstrom": {"Ga91": 2.524, "As98": 2.527, "Ga92": 2.57}, "bond_angles_degrees": [101, 106, 106], "iao_charge": -0.09, "As 3d shift, eV": {"HSE06": -0.03, "r²SCAN": -0.05, "PBEsol": -0.05}, "parts_of_PBEsol's_shift_eV": {"initial_state": -0.01, "final_state": -0.04}, "change_eV": {"HSE06": -1.03, "r²SCAN": -1.04, "PBEsol": -0.87}, "parts_of_PBEsol's_change_eV": {"initial_state": -0.69, "final_state": -0.18}, "size_check_eV": -0.02}, {"atom": "O238", "which": "3.1 Å from the defect's centre", "place": "1.9 Å into the amorphous Al₂O₃ from interface 1", "bonds_angstrom": {"Al119": 1.747, "Al210": 1.84, "Al206": 1.854}, "bond_angles_degrees": [110, 120, 122], "iao_charge": -0.88, "O 1s shift, eV": {"HSE06": 0.03, "r²SCAN": 0.02, "PBEsol": 0.06}, "parts_of_PBEsol's_shift_eV": {"initial_state": 0.4, "final_state": -0.34}, "change_eV": {"HSE06": -0.79, "r²SCAN": -0.76, "PBEsol": -0.68}, "parts_of_PBEsol's_change_eV": {"initial_state": -0.63, "final_state": -0.05}, "size_check_eV": -0.04}], "near_atoms_angstrom": {"As99": [0.0, 0.0, 0.0], "Ga91": [-1.86, -0.92, -1.45], "As98": [1.85, -1.72, -0.06], "Ga92": [0.83, 1.97, -1.42], "Al210": [-0.29, -0.07, 2.81], "O238": [0.44, 1.61, 2.62], "O139": [0.99, -1.31, 3.15], "O212": [-1.5, -1.38, 2.98], "As81": [-0.52, -2.21, -3.03], "As84": [2.35, 0.79, -2.97], "Ga90": [0.94, -3.52, -1.52], "Ga95": [3.57, -0.73, -1.5], "As102": [-3.1, -2.45, -0.02], "O168": [-3.45, 0.14, 2.06], "O133": [-2.28, 2.36, 2.35], "Al119": [2.11, 1.59, 3.12], "Al206": [-0.64, 3.11, 2.79]}, "PBEsol's initial-state changes of the near atoms' lines, with no hole, eV": {"As99 3d": -0.69, "Ga91 2p": -0.29, "As98 3d": -0.36, "Ga92 2p": -0.28, "Al210 2p": -0.25, "O238 1s": -0.63, "O139 1s": -0.48, "O212 1s": -0.5, "As81 3d": -0.2, "As84 3d": -0.2, "Ga90 2p": -0.2, "Ga95 2p": -0.21, "As102 3d": -0.22, "O168 1s": -0.22, "O133 1s": -0.22, "Al119 2p": -0.4, "Al206 2p": -0.34}}], "agreement_of_the_functionals_on_the_changes": {"margin": 0.1, "all methods": {"on_each_atom's_sign": {"agree": 2, "disagree": 0}, "on_each_pair's_order": {"agree": 1, "disagree": 0}}, "r²SCAN against HSE06": {"on_each_atom's_sign": {"agree": 2, "disagree": 0}, "on_each_pair's_order": {"agree": 1, "disagree": 0}, "mean_difference": 0.01, "mean_absolute_difference_as_percent_of_the_mean_size": 2.2, "mean_absolute_difference_in_changes_between_atoms_as_percent_of_their_mean_size": 16.7}, "PBEsol against HSE06": {"on_each_atom's_sign": {"agree": 2, "disagree": 0}, "on_each_pair's_order": {"agree": 1, "disagree": 0}, "mean_difference": 0.135, "mean_absolute_difference_as_percent_of_the_mean_size": 14.8, "mean_absolute_difference_in_changes_between_atoms_as_percent_of_their_mean_size": 20.8}}, "median minutes for one hole on 32 CPUs, with each functional starting from the last one's orbitals": {"PBEsol": 3.7, "r²SCAN": 5.1, "HSE06": 28.3}, "run_times": ["single points of the ground state in VASP, in PBEsol, then r²SCAN, then HSE06, 2 runs (241 to 242 atoms): 2,800 to 5,485 s each on 32 vCPUs (AMD EPYC, Intel Xeon).", "single points with a core hole in VASP, in PBEsol, then r²SCAN, then HSE06, 8 runs (241 to 242 atoms): 1,793 to 3,244 s each on 32 vCPUs (AMD EPYC, Intel Xeon)."]}